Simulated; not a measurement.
{"formula": "NbRu6Al5", "space_group": "Immm", "property": "Bader charges", "method": {"name": "r²SCAN, with Bader's analysis of the density", "program": "our DFT code", "known_error": "In our tests on over 100 crystals, our DFT code's and VASP's mean charges of an element differed by 0.01 e in the median, and by about 0.3 e at most, in perchlorates, where our DFT code's match a calculation with all the electrons."}, "notes": ["Sites are numbered by element in the order of the structure's list, and are given only where an element's atoms differ by 0.05 e or more.", "A Bader charge is not an oxidation state: in a salt it's usually smaller, and in an alloy it also counts how the atoms share the space.", "Our own script averages the atoms' charges, and gives any maximum of the density on a bond between two like atoms of a non-metal or metalloid to those atoms.", "Electrons between the atoms, as in an electride, count as an atom's unless the density has a maximum there."], "structure": {"cell": {"a": 4.27, "b": 6.033, "c": 12.765}, "sites": [["Nb", "2a", 0, 0, 0], ["Ru", "4h", 0, 0.2425, 0.5], ["Ru", "8l", 0, 0.2537, 0.1686], ["Al", "2d", 0.5, 0, 0.5], ["Al", "4i", 0, 0, 0.3318], ["Al", "4j", 0.5, 0, 0.1648]], "relaxed_in": "r²SCAN", "starting_structure": "a calculated one from the Alexandria database"}, "values": {"mean_charges_e": {"Nb": 1.37, "Ru": -1.89, "Al": 2.0}, "charges_of_unlike_sites_e": {"Ru1": -1.85, "Ru2": -1.91}, "mean_basin_volumes_Å3": {"Nb": 11.8, "Ru": 21.0, "Al": 5.3}}, "ground_state": {"method": "r²SCAN", "program": "our DFT code", "energy_above_hull_meV_per_atom": 0, "magnetic_order": "none"}, "run_times": {"this_property": ["Our DFT code, r²SCAN single point with Bader charges (12 atoms, 540 k-points): 35 s on 4 vCPUs (AMD EPYC)."]}}